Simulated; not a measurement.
{"formula": "YSb", "space_group": "Fm-3m", "property": "relaxed structure and ground state", "method": {"name": "PBE+D3", "program": "dft", "in_general": "The crystal is relaxed with density functional theory in a plane-wave PAW code, using PBE+D3, with spin. That is PBE, a GGA functional, with the D3(BJ) correction for dispersion forces. DFT starts from a learned potential's guess (PET-MAD or PET-OMat) where that lies near the starting structure, and from the starting structure too where the guess goes far. A few collinear magnetic orders are tried wherever a moment survives, and the relaxation keeps the starting symmetry unless such an order lowers it. All this is at 0 K, for perfectly ordered crystals, without zero-point energy, spin–orbit coupling or a Hubbard U."}, "structure": {"cell": {"a": 6.125}, "sites": [["Y", "4a", 0, 0, 0], ["Sb", "4b", 0.5, 0.5, 0.5]], "relaxed_in": "PBE+D3", "starting_structure": "a measured one from the Crystallography Open Database", "before_relaxation": {"space_group": "Fm-3m", "cell": {"a": 6.164}, "sites": [["Y", "4a", 0, 0, 0], ["Sb", "4b", 0.5, 0.5, 0.5]]}}, "values": {"volume_Å3_per_atom": 28.72, "density_g_per_cm3": 6.09, "formation_energy_eV_per_atom": -1.211, "band_gap_eV": 0.0, "magnetic_order": "none"}, "measured": ["Measured at an unlisted temperature: a = 6.164 Å (Schmidt and McMasters, Journal of the Less-Common Metals 21, 415, 1970; COD 1539216). The relaxed volume is 1.9% smaller."], "notes_on_the_results": {"notes": ["Relaxed YSb: space group Fm-3m, 2 atoms in the primitive cell, 28.72 Å³ per atom, 6.09 g/cm³", "Neighbours: Y has 6 Sb at 3.06 Å [octahedron]. Sb has 6 Y at 3.06 Å [octahedron].", "Formation energy: −1.211 eV per atom, from hcp Y (space group P6_3/mmc) and rhombohedral Sb (space group R-3m).", "Magnetism: no moments. No lower state came from starting with parallel spins.", "Band gap (PBE+D3): none, so it is a metal. Its electrons could fill whole bands, but these overlap the next by at least 1.27 eV. The density of states at the Fermi level, averaged over about 0.1 eV, is 0.14 per eV per atom."]}, "run_times": {"this_calculation": ["PBE+D3 single point, 4 runs (2 atoms): from 1 s (1,024 k-points, light settings) to 4 s (1,024 k-points, spin-polarised, light settings) on 4 vCPUs (Intel Xeon), summing to 9 s.", "PBE+D3 relaxation, 2 runs (2 atoms): 7 s (12×12×12 k-mesh, 5 steps) and 9 s (15×15×15 k-mesh, 4 steps) on 4 vCPUs (Intel Xeon).", "PBE+D3 single point with band energies (2 atoms, 9×9×9 k-mesh, bands at 132 k-points): 2 s on 4 vCPUs (AMD EPYC).", "s-dftd3, D3 dispersion energies at several volumes (2 atoms): 1 s on 4 vCPUs (AMD EPYC).", "Together these used 1.9 vCPU-minutes."]}}